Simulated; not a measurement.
{"material": "amorphous SiO₂/largely crystalline HfO₂ with an oxide layer of 75% Zr and 25% Pr", "family": "dipole layers between amorphous silica and largely crystalline hafnia", "design": {"dopant": "Pr", "codopant": "Zr", "share": 75}, "added_cations_1e14_per_cm2": {"Pr": 1.81, "Zr": 5.44}, "method": "Learned potentials made this structure. NEP89 quenched the two films, and PET-MAD relaxed them, and then, with every mass set to 25 u, melted the middle of the stack at 5000 K, held it at 3200 K for 4.5 ps, cooled it to 1400 K in 9 ps and then to 100 K, and relaxed it. r²SCAN in our DFT code at 500 eV (PAW, Γ point, dipole correction) then relaxed it for up to 12 steps, towards 0.12 eV/Å. Atoms tagged 0 stayed where the potentials put them, and those tagged 2 moved as one body. The undoped stacks' and crystalline oxides' values were calculated beforehand in our DFT code, with the same PAW files. A threshold shift is the vacuum step of a blank, which is the same stack with a layer of HfO₂, less this stack's. The learned potential is poor for open 4f shells, so it melted La in place of Pr, and only the DFT relaxation tells the two apart. There Pr is trivalent, with its 4f electrons held in the core, so their levels are left out of the gap.", "check_against_measurements": "This method missed its check: for six elements, differences between mean shifts were 0.32 V off, where 0.25 was allowed and predicting no change gives 0.44. That supports a large change's direction, and not its size. The other quantities are unchecked. No measured shift was compared for Pr. No measured shift was compared for Zr.", "limits": "There is no silicon channel, gate metal or fixed charge, and the layer was put at the interface by hand. The potentials have no explicit long-range electrostatics. PET-MAD's energies favour large dipoles more than r²SCAN's do, so it probably exaggerates differences between layers. The slab's free faces can set its gap. The melt's height is fixed by an assumed volume for each oxide, which the added thickness mostly repeats.", "note": "This is one small glass. Its step scatters from glass to glass by 0.6 to 1.2 V, depending on the layer, so only the mean of many is a prediction. A state's shares are as our DFT code divides it among the atoms, and another division would give other shares.", "caution": "Some of these results are doubtful; see the notes after them.", "zero_of_the_shifts": "The blank only adds HfO₂ to HfO₂, which should shift nothing, yet its vacuum step lies 0.26 ± 0.05 V from that of the stack with no layer, for an unknown cause. So the zero of these shifts is unsure by about that much, and those from the blank were mostly more negative than the measured ones.", "threshold_shift_of_all_cells_V": {"mean": -0.261, "standard_error": 0.068, "cells": 128, "mean_from_the_stack_with_no_layer": 0.004}, "r2SCAN": {"vacuum_step_hafnia_less_silica_eV": -0.979, "slab_gap_eV": 4.076, "highest_filled_state_shares": {"O": 0.95, "Si": 0.01, "Hf": 0.02, "Zr": 0.01, "Pr": 0.0}, "lowest_empty_state_shares": {"O": 0.38, "Si": 0.01, "Hf": 0.15, "Zr": 0.43, "Pr": 0.03}, "threshold_shift_V": -0.36, "largest_force_left_eV_per_angstrom": 0.074, "dopants": {"Pr": {"effective_coordination_number": 5.95, "oxygen_bond_angstrom": 2.454, "share_of_its_oxygens_on_Si": 0.67, "share_of_its_oxygens_on_Hf": 0.25}, "Zr": {"effective_coordination_number": 5.29, "oxygen_bond_angstrom": 2.078, "share_of_its_oxygens_on_Si": 0.39, "share_of_its_oxygens_on_Hf": 0.57}}, "Si_O_Si_bridges": 41, "oxygens_on_one_Si": 14, "O_O_bonds": 0}, "structure_from_the_learned_potentials": {"cell_angstrom": [10.5, 10.5, 30.0], "elements": "O Si O O O O Si O O O Si O O O Si O O Si O Si O Si O O O Si O Si Si O Si Si O O O O Si O O O O O Si O O O O O Si Si Si Si O O O O O O O O Si O O Si Si Si O O Si O Si O Hf O O O Hf Hf Hf O O O Hf Hf O O O Hf Hf O O Hf O O O O Hf O O Hf Hf Hf O O O O O O Hf O Hf O O O O O Hf O Hf Hf O Hf O Hf O O O O O O Hf O Hf O O O O O Hf Hf O O O O O O O O Zr Pr Zr Zr O O O Zr O Zr O Zr O O Pr O O O O", "tags": "10101111011001011011101010001011110111000010000100101010010000010110110022222221112212211212111112211222112221112121212121212121221122121211121111111111111111111111111", "positions_angstrom": [[1.28, 7.757, 18.721], [9.276, 6.598, 9.214], [1.446, 10.188, 10.896], [2.996, 5.014, 5.497], [9.505, 4.236, 18.963], [6.118, 9.004, 13.077], [9.151, 6.962, 12.277], [9.566, 1.034, 10.724], [1.563, 6.036, 7.228], [8.857, 6.355, 10.769], [0.478, 0.831, 11.53], [9.256, 2.443, 7.781], [2.486, 1.594, 9.221], [8.74, 8.541, 12.333], [8.118, 1.306, 7.67], [7.298, 10.421, 11.333], [4.854, 3.287, 12.013], [5.619, 5.34, 8.768], [7.075, 4.119, 13.296], [2.892, 9.383, 10.8], [1.567, 5.07, 17.783], [3.418, 9.474, 7.751], [6.078, 1.741, 13.61], [8.483, 7.932, 8.695], [8.016, 0.019, 13.964], [4.455, 5.193, 6.2], [5.246, 6.572, 5.837], [1.819, 4.564, 6.564], [1.74, 9.296, 15.115], [4.248, 5.209, 7.857], [7.088, 1.153, 14.778], [1.821, 2.899, 9.939], [3.941, 9.903, 11.97], [8.164, 6.356, 13.417], [0.328, 7.123, 9.16], [8.148, 2.201, 15.307], [7.553, 9.579, 12.687], [2.968, 3.974, 10.267], [0.644, 3.569, 9.068], [4.739, 2.2, 7.914], [10.146, 8.079, 6.786], [4.772, 8.794, 7.175], [4.486, 9.198, 13.39], [6.522, 4.073, 8.248], [7.016, 1.912, 6.636], [3.622, 9.763, 9.353], [6.17, 6.789, 8.295], [7.374, 2.512, 11.347], [5.922, 2.996, 7.158], [5.887, 7.631, 6.922], [7.93, 1.189, 10.599], [8.675, 8.676, 7.27], [6.296, 0.586, 16.054], [8.685, 10.321, 7.318], [1.298, 2.29, 11.352], [0.257, 4.085, 6.461], [2.465, 3.141, 7.085], [9.253, 4.623, 14.97], [2.119, 8.528, 7.604], [7.323, 1.287, 9.085], [10.026, 3.853, 7.914], [3.101, 0.407, 7.018], [5.366, 3.873, 5.898], [4.108, 4.56, 11.259], [0.922, 7.451, 7.667], [7.839, 5.062, 14.36], [0.216, 6.694, 12.628], [9.201, 5.213, 8.315], [6.372, 2.922, 12.541], [5.242, 5.287, 10.338], [3.167, 1.871, 7.766], [7.318, 8.254, 6.432], [9.601, 2.45, 22.974], [8.246, 9.454, 24.434], [2.995, 5.949, 24.444], [8.246, 5.949, 24.436], [9.614, 5.948, 22.967], [6.944, 4.197, 24.073], [9.613, 9.451, 22.965], [9.363, 6.124, 20.755], [10.213, 6.342, 16.849], [4.084, 9.415, 20.758], [1.699, 7.699, 24.074], [6.951, 7.7, 24.065], [1.597, 5.803, 20.366], [8.187, 0.714, 22.484], [5.796, 2.452, 24.502], [10.494, 2.366, 18.97], [7.974, 7.722, 20.337], [2.937, 4.192, 22.493], [6.505, 7.562, 18.82], [1.691, 0.702, 24.081], [5.083, 8.954, 16.896], [2.411, 8.82, 13.706], [6.851, 5.874, 20.697], [3.876, 7.478, 18.898], [5.755, 7.442, 15.705], [0.543, 2.45, 24.503], [5.466, 4.197, 22.689], [2.806, 0.734, 20.249], [2.963, 4.128, 20.356], [4.361, 5.95, 22.971], [0.218, 4.197, 22.691], [5.806, 5.955, 24.494], [2.399, 8.549, 16.38], [6.862, 2.495, 20.203], [2.95, 7.702, 22.49], [5.465, 0.704, 22.689], [4.349, 2.451, 22.981], [1.29, 0.685, 18.835], [2.544, 7.664, 20.434], [4.112, 5.92, 20.9], [5.807, 9.448, 24.495], [9.185, 0.807, 18.968], [5.476, 7.701, 22.677], [9.361, 2.498, 20.872], [6.944, 0.702, 24.073], [6.698, 4.561, 18.398], [4.361, 9.451, 22.973], [0.059, 9.561, 19.148], [2.987, 2.453, 24.462], [0.026, 6.039, 18.971], [8.188, 4.191, 22.485], [7.969, 4.146, 20.311], [0.554, 5.953, 24.498], [1.356, 3.142, 14.633], [2.995, 9.453, 24.445], [3.984, 2.387, 20.868], [0.217, 0.704, 22.69], [2.936, 0.713, 22.495], [5.403, 5.949, 19.32], [4.316, 10.424, 14.444], [1.693, 4.197, 24.08], [8.238, 2.452, 24.453], [1.593, 2.725, 20.132], [0.228, 7.7, 22.681], [4.596, 6.06, 16.799], [8.201, 7.702, 22.48], [7.894, 0.872, 20.464], [5.399, 4.163, 16.943], [9.306, 9.398, 20.823], [0.553, 9.447, 24.497], [4.162, 4.362, 18.691], [1.584, 9.466, 20.607], [4.446, 2.554, 16.251], [6.806, 9.69, 20.104], [0.169, 8.904, 14.934], [4.496, 7.693, 14.166], [2.565, 6.693, 17.038], [2.723, 1.869, 13.572], [9.441, 8.113, 16.396], [0.535, 4.504, 15.892], [0.159, 2.791, 17.023], [1.978, 6.017, 15.187], [9.223, 7.786, 18.734], [5.173, 9.182, 18.99], [0.494, 0.771, 13.126], [2.154, 6.897, 12.975], [2.636, 7.836, 11.22], [4.347, 0.48, 16.405], [7.602, 8.042, 15.757], [10.037, 9.808, 17.188], [10.155, 1.116, 15.402], [3.366, 5.383, 12.408], [4.073, 0.402, 18.537], [2.059, 0.39, 15.455], [6.631, 5.362, 15.485]]}, "structure_after_r2SCAN": {"cell_angstrom": [10.5, 10.5, 30.0], "elements": "O Si O O O O Si O O O Si O O O Si O O Si O Si O Si O O O Si O Si Si O Si Si O O O O Si O O O O O Si O O O O O Si Si Si Si O O O O O O O O Si O O Si Si Si O O Si O Si O Hf O O O Hf Hf Hf O O O Hf Hf O O O Hf Hf O O Hf O O O O Hf O O Hf Hf Hf O O O O O O Hf O Hf O O O O O Hf O Hf Hf O Hf O Hf O O O O O O Hf O Hf O O O O O Hf Hf O O O O O O O O Zr Pr Zr Zr O O O Zr O Zr O Zr O O Pr O O O O", "tags": "10101111011001011011101010001011110111000010000100101010010000010110110022222221112212211212111112211222112221112121212121212121221122121211121111111111111111111111111", "positions_angstrom": [[1.073, 7.944, 18.476], [9.276, 6.598, 9.214], [1.394, 10.185, 10.826], [2.996, 5.014, 5.497], [9.285, 4.426, 18.675], [6.026, 9.036, 13.269], [9.109, 7.071, 12.255], [9.5, 0.992, 10.729], [1.563, 6.036, 7.228], [8.838, 6.409, 10.765], [0.444, 0.828, 11.481], [9.256, 2.443, 7.781], [2.486, 1.594, 9.221], [8.651, 8.643, 12.338], [8.118, 1.306, 7.67], [7.154, 10.462, 11.395], [4.768, 3.266, 11.929], [5.619, 5.34, 8.768], [6.948, 4.232, 13.131], [2.846, 9.386, 10.751], [1.4, 5.236, 17.607], [3.418, 9.474, 7.751], [6.002, 1.815, 13.56], [8.483, 7.932, 8.695], [7.922, 0.123, 14.006], [4.455, 5.193, 6.2], [5.246, 6.572, 5.837], [1.819, 4.564, 6.564], [1.569, 9.488, 14.893], [4.248, 5.209, 7.857], [6.958, 1.276, 14.784], [1.825, 2.907, 9.915], [3.946, 9.952, 11.834], [8.054, 6.471, 13.332], [0.328, 7.123, 9.16], [7.987, 2.355, 15.29], [7.446, 9.637, 12.76], [2.949, 4.009, 10.2], [0.644, 3.569, 9.068], [4.739, 2.2, 7.914], [10.146, 8.079, 6.786], [4.772, 8.794, 7.175], [4.309, 9.289, 13.286], [6.522, 4.073, 8.248], [7.016, 1.912, 6.636], [3.622, 9.763, 9.353], [6.17, 6.789, 8.295], [7.344, 2.528, 11.317], [5.922, 2.996, 7.158], [5.887, 7.631, 6.922], [7.867, 1.17, 10.616], [8.675, 8.676, 7.27], [6.101, 0.757, 16.033], [8.685, 10.321, 7.318], [1.276, 2.293, 11.309], [0.257, 4.085, 6.461], [2.465, 3.141, 7.085], [9.083, 4.703, 14.843], [2.119, 8.528, 7.604], [7.323, 1.287, 9.085], [10.026, 3.853, 7.914], [3.101, 0.407, 7.018], [5.366, 3.873, 5.898], [4.066, 4.585, 11.218], [0.922, 7.451, 7.667], [7.69, 5.161, 14.221], [0.162, 6.824, 12.636], [9.201, 5.213, 8.315], [6.298, 2.956, 12.464], [5.229, 5.311, 10.334], [3.167, 1.871, 7.766], [7.318, 8.254, 6.432], [9.354, 2.633, 22.682], [7.999, 9.637, 24.143], [2.748, 6.133, 24.153], [7.999, 6.132, 24.144], [9.367, 6.132, 22.676], [6.697, 4.38, 23.782], [9.367, 9.634, 22.674], [9.134, 6.314, 20.473], [10.135, 6.545, 16.583], [3.862, 9.574, 20.474], [1.452, 7.882, 23.783], [6.704, 7.883, 23.774], [1.366, 6.004, 20.13], [7.94, 0.897, 22.192], [5.549, 2.635, 24.211], [10.274, 2.547, 18.739], [7.756, 7.901, 20.045], [2.691, 4.375, 22.202], [6.286, 7.731, 18.555], [1.444, 0.885, 23.79], [4.856, 9.078, 16.614], [2.278, 9.008, 13.512], [6.629, 6.044, 20.405], [3.657, 7.64, 18.616], [5.599, 7.605, 15.429], [0.296, 2.633, 24.212], [5.22, 4.38, 22.398], [2.589, 0.926, 19.986], [2.724, 4.323, 20.053], [4.114, 6.133, 22.68], [-0.029, 4.38, 22.4], [5.559, 6.138, 24.202], [2.182, 8.693, 16.151], [6.627, 2.664, 19.913], [2.703, 7.885, 22.198], [5.218, 0.887, 22.398], [4.102, 2.634, 22.689], [1.079, 0.875, 18.598], [2.325, 7.863, 20.164], [3.894, 6.087, 20.601], [5.56, 9.632, 24.204], [8.978, 0.982, 18.702], [5.229, 7.885, 22.386], [9.113, 2.686, 20.586], [6.697, 0.886, 23.781], [6.485, 4.708, 18.121], [4.114, 9.635, 22.682], [-0.151, 9.755, 18.901], [2.74, 2.636, 24.171], [-0.179, 6.217, 18.728], [7.941, 4.374, 22.194], [7.73, 4.319, 20.005], [0.307, 6.136, 24.207], [1.149, 3.304, 14.427], [2.748, 9.636, 24.154], [3.753, 2.581, 20.573], [-0.03, 0.887, 22.399], [2.689, 0.897, 22.203], [5.19, 6.108, 19.025], [4.174, 10.558, 14.283], [1.446, 4.38, 23.789], [7.991, 2.635, 24.162], [1.356, 2.912, 19.905], [-0.019, 7.884, 22.389], [4.451, 6.244, 16.569], [7.954, 7.885, 22.189], [7.662, 1.049, 20.17], [5.186, 4.32, 16.661], [9.068, 9.574, 20.545], [0.306, 9.63, 24.205], [3.946, 4.515, 18.387], [1.358, 9.654, 20.361], [4.2, 2.732, 15.88], [6.583, 9.866, 19.814], [0.001, 9.126, 14.704], [4.214, 7.717, 13.906], [2.391, 6.875, 16.859], [2.658, 2.054, 13.478], [9.296, 8.292, 16.158], [0.392, 4.642, 15.702], [0.042, 2.946, 16.816], [1.904, 6.12, 15.004], [9.019, 7.968, 18.444], [4.965, 9.334, 18.707], [0.479, 0.82, 13.067], [2.152, 6.957, 12.958], [2.624, 7.839, 11.149], [4.12, 0.667, 16.218], [7.441, 8.159, 15.62], [9.876, 10.008, 16.94], [10.033, 1.287, 15.217], [3.311, 5.372, 12.378], [3.848, 0.562, 18.286], [1.946, 0.56, 15.312], [6.443, 5.49, 15.276]]}, "notes_on_the_results": {"known_limit": "Where our DFT code holds a lanthanide's 4f shell in the core, it uses pslibrary's PAW files with an added f projector. That projector was set by agreement with VASP, so a repeat in VASP isn't wholly independent. "}, "run_times": ["melt and quench of 2 cells with the learned potential PET-MAD, 64 runs (167 atoms): 2,138 to 7,939 s each on 4 vCPUs (AMD EPYC, Intel Xeon).", "r²SCAN relaxation in our DFT code, 128 runs (167 atoms): 136 to 1,283 s each on 16 vCPUs (AMD EPYC, Intel Xeon).", "HSE06 single point in our DFT code, 4 runs (167 atoms): 531 to 1,352 s each on 16 vCPUs (AMD EPYC, Intel Xeon)."]}